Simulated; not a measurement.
{"formula": "PbSe", "space_group": "Fm-3m", "property": "a first look at the mean thermal expansion and, from orthorhombic up, each axis's", "method": {"name": "quasi-harmonic phonons in a learned potential, starting from the crystal as relaxed in r²SCAN+rVV10", "program": "the learned potential PET-MAD", "settings": {"potential": "PET-MAD"}, "run_in": "PET-MAD", "in_general": "The potential, not DFT, relaxes the crystal, whose phonons are calculated with it pulled and pushed. Grüneisen's relation gives the expansion, at the volume of 0 K. A potential's phonons can change erratically with strain. Which axis expands most is often wrong. The potential gives the forces and stresses. Our own scripts relax the crystal and take its compliance and force constants by finite differences, phonopy interpolates those, and the scripts sum over the modes."}, "values": {"mean_linear_thermal_expansion_at_300_K_by_a_learned_potential_in_10⁻⁶/K": null, "mean_linear_thermal_expansion_from_300_to_1000_K_by_a_learned_potential_in_10⁻⁶/K": null, "mean_Grüneisen_parameter_at_300_K_by_a_learned_potential": null, "thermal_pressure_coefficient_at_300_K_by_a_learned_potential_in_MPa/K": null, "Reuss_bulk_modulus_at_300_K_by_a_learned_potential_in_GPa": null, "heat_capacity_at_constant_pressure_at_300_K_by_a_learned_potential_in_J/(K·mol_of_atoms)": null, "thermal_expansion_along_a_at_300_K_by_a_learned_potential_in_10⁻⁶/K": null, "thermal_expansion_along_b_at_300_K_by_a_learned_potential_in_10⁻⁶/K": null, "thermal_expansion_along_c_at_300_K_by_a_learned_potential_in_10⁻⁶/K": null}, "structure": {"cell": {"a": 6.14}, "sites": [["Pb", "4a", 0, 0, 0], ["Se", "4b", 0.5, 0.5, 0.5]], "relaxed_in": "r²SCAN+rVV10", "starting_structure": "a measured one from the Crystallography Open Database"}, "notes_on_the_results": {"notes": ["Thermal expansion, quasi-harmonic to first order, in the learned potential PET-MAD, which learned r²SCAN. The potential itself relaxed the crystal, to 29.58 Å³ per atom, and every value here is for that structure, which DFT didn't relax. The expansion isn't settled, since some modes change so steeply with strain that the approximation fails by 300 K, as it does near a soft mode or in a very anharmonic crystal. Taken at face value it gives a mean linear coefficient of 31.4 × 10⁻⁶/K. The numbers that follow may be far off, and aren't counted as results. The phonons are on a dense mesh, with the crystal pulled and pushed a little. It leaves out electrons, spins, defects, melting and other changes of phase, and any anharmonicity beyond the modes' shift with strain.", "At 300 K the mean linear coefficient is 31.4 × 10⁻⁶/K. The mean coefficient is 29.3 at 100 K, 31.1 at 200 K, 31.6 at 400 K and 31.6 at 500 K. By 700 K its mean length has changed by over 1.7%, beyond which this first-order theory isn't trusted. At face value, and if the crystal stays solid, it gives an average of 31.6 from 300 to 1000 K, which isn't counted as a result. The modes and the stiffness are kept as at 0 K, so a real crystal's coefficient usually rises further when hot.", "At 300 K the coefficient is the mean Grüneisen parameter, 3.21, times the heat capacity, 1.38 J/(K cm³), over three times the bulk modulus, 46.9 GPa by Reuss's bound, all at the volume that zero-point motion gives at 0 K. The first two multiply to the thermal pressure coefficient, by which the pressure rises at fixed volume: 4.42 MPa/K.", "The lowest third of the modes, at 37 cm⁻¹ on average and with 95% of their kinetic energy on Pb, have a Grüneisen parameter of 3.93, and add 12.9 × 10⁻⁶/K to the mean coefficient. For the middle third (54% on Se, and so perhaps on both sides of a gap in the spectrum) those are 3.52 and 11.5, and for the highest (115 cm⁻¹, 91% on Se) 2.16 and 6.9.", "Zero-point motion changes the static crystal's volume by +0.43%, and warming to 300 K by a further +2.48%. That takes the bulk modulus from the static crystal's 47.6 GPa to 42.8. The heat capacity at 300 K is 24.6 J/(K·mol of atoms) at constant volume, and 26.9 at constant pressure."]}, "run_times": {"this_calculation": ["The learned potential PET-MAD, relaxation (2 atoms): 13 s on 4 vCPUs (AMD EPYC).", "The learned potential PET-MAD, relaxation, and quasi-harmonic phonons in supercells (2-atom unit cell): 35 s on 4 vCPUs (AMD EPYC).", "Together these used 3.2 vCPU-minutes."]}}